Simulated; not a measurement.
{"formula": "Ni3Ga", "space_group": "Pm-3m", "property": "orbital make-up of the electronic states", "method": {"name": "r²SCAN, with Löwdin's projections of the states", "program": "our DFT code", "known_error": "In our tests on 61 crystals, our DFT code and VASP agreed within 0.05 eV on a centre and 1 point on a share nine times in ten, but another choice of orbitals often changes a share by 10 to 60% of itself, and typically moves a centre by 0.1 eV, or by 0.3 for an early metal's d and 0.7 for a metal's p."}, "notes": ["Our DFT code projects the states on free atoms' orbitals, made orthogonal by Löwdin's method, and our own script averages over energy, so counts and shares are approximate.", "A shell's centre is the mean energy of the middle 80% of its filled states, over all its element's atoms, and its marks are the means around their 10% and 90% points. Its count includes its share of the bonds, so a formally empty shell has one too.", "Energies are from the Fermi level, and states are counted down to −12 eV, or −17 for Ga 4s and Ga 4p. A shell may have gaps between its marks, so its centre is a mean and needn't be a level. Weight in a distant band can pull a mark far out, and the centre too.", "Densities of states are of both spins, and are converged to about 5%, except beside narrow peaks and in dips. Those at the Fermi level are averaged over about 0.1 eV, so beside a steep edge they take in its tail.", "The rest of the states lies in shells that aren't named, such as most elements' outer s, or in no orbital, as between the atoms. Most metals' empty p shells aren't projected on, so their neighbours' counts and shares take in part of that weight.", "The remaining notes are on the crystal's structure and ground state.", "r²SCAN can give a metal moments that are too large, or that the real one lacks, and can choose the wrong order."], "values": {"filled_shells": {"Ni 3d": {"electrons_per_atom": 8.8, "centre_eV": -1.98, "lower_mark_eV": -3.8, "upper_mark_eV": -0.7}, "Ga 4s": {"electrons_per_atom": 1.3, "centre_eV": -7.45, "lower_mark_eV": -9.9, "upper_mark_eV": -2.2}, "Ga 4p": {"electrons_per_atom": 2.5, "centre_eV": -4.36, "lower_mark_eV": -7.5, "upper_mark_eV": -1.9}}, "states_at_the_fermi_level_per_eV_per_atom": 0.52, "mean_states_per_eV_per_atom_in_ranges_from_the_fermi_level": {"−1.5 to 0 eV": 1.95, "−0.3 to 0 eV": 0.54, "0 to 0.3 eV": 0.67, "0 to 1.5 eV": 0.44}, "shares_at_the_fermi_level_percent": {"Ni 3d": 79, "Ga 4p": 7, "Ga 4s": 6, "the rest": 8}, "states_at_the_fermi_level_per_eV_per_atom_of_its_element": {"Ni 3d": 0.55, "Ga 4s": 0.12, "Ga 4p": 0.14}}, "structure": {"cell": {"a": 3.539}, "sites": [["Ni", "3c", 0, 0.5, 0.5], ["Ga", "1a", 0, 0, 0]], "relaxed_in": "r²SCAN", "starting_structure": "a calculated one from the Materials Project"}, "ground_state": {"method": "r²SCAN", "program": "our DFT code", "energy_above_hull_meV_per_atom": 0, "magnetic_order": "ferromagnetic"}, "notes_on_the_results": {"notes": ["Within 1.5 eV of the Fermi level the density of states, per eV and atom and averaged over about 0.1 eV, is highest (2.91) at −1.15 eV. It stays above half of that from −2.03 to −0.53 eV. Within 1.5 eV of the Fermi level it is lowest (0.29) at +0.70 eV."]}, "run_times": {"this_property": ["Our DFT code, r²SCAN single point with density of states (4 atoms, 10×10×10 k-mesh, 19×19×19 k-mesh for the density of states, spin-polarised): 30 s on 4 vCPUs (Intel Xeon)."]}}